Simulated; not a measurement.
{"step": "Ti(C2H5)CpCl2* + H* → TiCpCl2* + C2H6*", "abbreviations": {"Cp": "cyclopentadienyl, C5H5"}, "face": "γ-TiAl(110)", "about": "Part of a network of reactions for the thermal atomic layer deposition of TiAl on itself. The slab was cut from the crystal at rev-vdW-DF2's lattice (a = 2.808, c = 4.064 Å), and is 8.4 Å thick, with its lowest 57% of atoms held and Al outermost. Its indices are those of the usual four-atom cell, whose a is √2 times that one. In rev-vdW-DF2 it had the lowest surface energy, by only 1 to 3%, of 8 endings of 5 low-index faces that aren't polar, each in its smallest cell, at chemical potentials midway between those of the film's equilibria with its two neighbouring solids. In rev-vdW-DF2's tests of this slab with Cl, CO and an adatom, a finer k-mesh than the energies' moved an energy of adsorption by up to 0.02 eV (1.3%), a wider cell (where the site was the same) by 0.02 eV (1.4%), and more held layers by 0.09 eV (6.0%), where the percentages are of those energies' mean size. The film is taken to be this form of the crystal, though it may grow in another, or be amorphous. The clean slab has no moment in rev-vdW-DF2, but r²SCAN+rVV10 has a magnetic state that is 5 meV an atom lower, which isn't used.", "method": "Plane-wave PAW DFT in our DFT code. rev-vdW-DF2 made the structures and vibrations, from starts that learned potentials proposed, and r²SCAN+rVV10, optB88-vdW and RPBE are single points on those structures. optB88-vdW is close kin to rev-vdW-DF2, so their agreement shows little, and RPBE has no dispersion, so it binds large fragments too weakly. A star marks what is adsorbed. Each fragment is alone in its cell on a clean face, where a film that grows is crowded and rough. Energies are electronic, with no zero-point energy unless they say so. The slab is Al64Ti48, with its lowest 64 atoms held, in a cell of 1.83 nm² by 27.5 Å, with a dipole correction. Its k-mesh is 2×2 shifted for structures and 2×2 shifted for energies, which are extrapolated from a Gaussian smearing of 0.2 eV. Each energy had a search for lower electronic states. rev-vdW-DF2's also tested for a magnet, and the other methods have spin only where it found one. Wavenumbers are with the slab held still, so by the reduced mass the stretch of a bond to one of its atoms is too low, by up to about half where that atom is much the lighter. Reactants and products are each at their lowest found, and apart, from runs that aren't among those timed here. Atoms count as bonded within 1.22 times the sum of their covalent radii plus 0.1 Å, and hollows of different stacking aren't told apart.", "search": "The learned potential PET-MAD began 18 scans and 40 guesses with the bonds half made, and refined the lowest, which it also tried at 24 other places. Another learned potential climbed from 32 copies of the lowest tops. A second search began from a low pose of Ti(C2H5)CpCl2* that DFT had relaxed. DFT tried 4 of the lowest paths, and a lower one may exist. Moves between sites and conformers are taken to be faster than the step. One calculator jumped between all these structures, which is the likely cause of any warning on its trajectory's energy.", "known_errors": ["Against 15 barriers of small molecules on Ru, Rh, Ir and NiAl, derived from measurements (three are those of functionals that match molecular beams, one of them RPBE), the mean absolute error was 0.41 eV (46% of the mean size) in rev-vdW-DF2, 0.50 (55%) in r²SCAN+rVV10, 0.35 (39%) in optB88-vdW and 0.16 (18%) in RPBE. On average rev-vdW-DF2 put the 7 from the gas 0.56 eV (77%) too low, the 5 splittings on the surface 0.29 eV (31%) too low and the 3 recombinations 0.28 eV (22%) too high. In rev-vdW-DF2, 29 differences between them of over 0.2 eV (0.87 on average) were 58% off, and 86% had the right sign. So rev-vdW-DF2 missed our pass mark (0.2 eV and 25%, with differences under 50% off and 85% right in sign). RPBE met it. Trends between faces are barely tested. No measured case had a halogen, a precursor or a large ligand, or was on Mo or a silicide.", "In all 26 whole reactions that were checked against tabulated enthalpies (of metal halides, carbonyls and RuO₄), all four methods put the way from the gaseous precursor to the film too far uphill, by a mean 1.6 to 1.9 eV a molecule (47% to 57% of the mean size). Their spread doesn't show this error, and how it's shared among the steps is unknown.", "A random 162 steps were searched again on PET-MAD alone, about three times as hard and from another seed. In rev-vdW-DF2 its top was over 0.1 eV lower (about 14% of a typical barrier) in 24, and that much higher in 11. Only 10 of the lower ones were converged saddles that lead to the products, and those were at most 0.5 eV lower.", "As a test of the program alone, VASP made r²SCAN+rVV10 single points on the same structures for 1099 steps of smaller fragments without spin. Its barriers differed from our DFT code's by a mean 0.004 eV (0.6% of their mean size), and by at most 0.03."], "outcome": "The top is a saddle that was converged on DFT's forces, with a negative curvature along its mode. DFT relaxations from its two sides gave the structures before and after it. Those could stop at 0.05 eV/Å, so either may be a shelf and no true minimum.", "top_above_the_reactants_eV": {"rev-vdW-DF2": 1.36, "r²SCAN+rVV10": 1.47, "optB88-vdW": 1.33, "RPBE": 1.16, "range": "0.31 eV, 23% of their mean size (0.14 eV without RPBE)"}, "reaction_energy_eV": {"rev-vdW-DF2": -0.76, "r²SCAN+rVV10": -0.75, "optB88-vdW": -0.77, "RPBE": -1.43, "range": "0.68 eV, 73% of their mean size (0.02 eV without RPBE)", "signs": "agree"}, "rates": {"about": "By transition-state theory, at kT/h over the highest in free energy of the top and the two sides, with no tunnelling, diffusion or count of equivalent paths. Where two fragments meet, a constant is per site, and is to be multiplied by both coverages. The adsorbate's atoms vibrate harmonically on a rigid slab, with imaginary modes and those under 50 cm⁻¹ raised to that, which understates the entropy of what is loosely bound.", "°C": [200, 300, 400], "forward": {"rev-vdW-DF2_zero_point_change_to_the_top_eV": 0.06, "rev-vdW-DF2_prefactor_over_the_top_at_300_°C_per_s": "1.7e+13", "log10_rate_constant_per_s": {"rev-vdW-DF2": [-2.0, 0.7, 2.6], "r²SCAN+rVV10": [-3.1, -0.2, 1.8], "optB88-vdW": [-1.6, 1.0, 2.8], "RPBE": [0.2, 2.5, 4.1], "range": [3.3, 2.7, 2.3], "range_without_RPBE": [1.5, 1.2, 1.0]}}, "backward": {"rev-vdW-DF2_zero_point_change_to_the_top_eV": -0.12, "rev-vdW-DF2_prefactor_over_the_top_at_300_°C_per_s": "6.6e+10", "log10_rate_constant_per_s": {"rev-vdW-DF2": [-10.6, -6.9, -4.2], "r²SCAN+rVV10": [-11.5, -7.6, -4.9], "optB88-vdW": [-10.2, -6.6, -4.0], "RPBE": [-15.5, -10.9, -7.7], "range": [5.3, 4.3, 3.7], "range_without_RPBE": [1.3, 1.0, 0.9]}}}, "in_rev-vdW-DF2": {"apart": {"Ti(C2H5)CpCl2*": "Ti to 4 Al and 1 Ti; C to 1 Al (×2); Cl to 1 Al (×2)", "H*": "H to 1 Al and 2 Ti", "TiCpCl2*": "Ti to 4 Al and 1 Ti; Cl to 1 Al (×2)", "C2H6*": "no bond to the slab"}, "along_the_path": {"before": {"eV_against_the_top_on_the_structures_mesh": -0.46, "parting_Ti1–C2_Å": 2.11, "forming_C2–H21_Å": 2.99, "bonded": "Ti to 1 Al; Cl to 1 Al (×2); H to 1 Al"}, "top": {"eV_against_the_top_on_the_structures_mesh": 0.0, "parting_Ti1–C2_Å": 2.4, "forming_C2–H21_Å": 1.67, "bonded": "Ti to 2 Al; Cl to 1 Al (×2); H to 1 Al"}, "after": {"eV_against_the_top_on_the_structures_mesh": -2.09, "parting_Ti1–C2_Å": 5.36, "forming_C2–H21_Å": 1.1, "bonded": "Ti to 4 Al and 1 Ti; Cl to 1 Al (×2)"}}, "at_the_top": {"bonds_to_the_slab_Å": {"Ti1–Al(s)": [2.84, 3.16], "Cl19–Al(s)": [2.34], "Cl20–Al(s)": [2.33], "H21–Al(s)": [1.86]}, "own_bonds_Å": {"Ti1–C2": 2.4, "C2–C5": 1.52, "Ti1–C9": 2.39, "Ti1–C11": 2.43, "C9–C11": 1.42, "Ti1–C13": 2.46, "C11–C13": 1.42, "Ti1–C15": 2.42, "C13–C15": 1.42, "Ti1–C17": 2.38, "C9–C17": 1.42, "C15–C17": 1.42, "Ti1–Cl19": 2.6, "Ti1–Cl20": 2.63, "Ti1–H21": 1.76}, "bader_charge_e": -1.26, "bader_charges_e": {"Ti1": 1.49, "C2": -0.2, "C5": 0.02, "C9": -0.12, "C11": -0.13, "C13": -0.22, "C15": -0.13, "C17": -0.12, "Cl19": -0.79, "Cl20": -0.79}, "work_function_eV": {"clean": 4.27, "with_it": 4.08}, "largest_move_of_a_slab_atom_Å": 0.13, "wavenumbers_cm-1": "651i 18 39 45 61 73 81 128 130 139 144 159 179 218 228 244 254 280 300 325 342 468 586 586 593 806 807 810 825 839 858 899 901 927 946 986 992 1009 1044 1056 1116 1126 1230 1241 1352 1360 1366 1390 1420 1427 1429 1437 1652 2904 2960 2972 2986 3048 3057 3131 3134 3145 3156", "structure_Å": "Ti1 0.00 0.00 2.27; C2 1.17 1.68 3.54; H3 0.30 1.96 4.15; H4 1.81 0.99 4.09; C5 1.95 2.92 3.14; H6 2.30 3.46 4.03; H7 2.83 2.67 2.53; H8 1.33 3.62 2.55; C9 -1.07 -0.29 4.39; H10 -1.24 0.60 5.00; C11 -1.97 -0.82 3.43; H12 -2.95 -0.41 3.19; C13 -1.37 -1.96 2.84; H14 -1.88 -2.70 2.22; C15 -0.09 -2.12 3.43; H16 0.63 -2.90 3.18; C17 0.10 -1.09 4.38; H18 0.98 -0.94 4.99; Cl19 -1.60 2.06 2.25; Cl20 2.50 -0.81 2.26; H21 1.00 1.40 1.90; Al(s) -1.32 -1.84 0.07; Al(s) 1.04 1.43 0.05; Al(s) -1.32 3.00 0.12; Al(s) 3.27 -0.31 0.12"}}, "notes": ["Whatever has over nine atoms other than H is in a wider cell than the rest. Each energy is taken against its own cell's clean slab."], "doubts": ["Some of these results are doubtful; see the notes after them."], "notes_on_the_results": {"doubts": ["TiCpCl2* has a moment, but r²SCAN+rVV10 would make the whole slab a magnet. So that method ran without spin, and its energy includes rev-vdW-DF2's change with spin, of -0.02 eV.", "TiCpCl2* has a moment in RPBE that differs from rev-vdW-DF2's by over 2 μB, so that energy may include the slab's own magnetism."]}, "run_times": ["a search for a fragment's poses with the learned potential PET-MAD (132 atoms): 1,489 s on 16 vCPUs (AMD EPYC).", "a search for a step's saddles with the learned potential PET-MAD, 2 runs (133 atoms): 3,723 to 8,693 s each on 16 vCPUs (AMD EPYC, Intel Xeon).", "rev-vdW-DF2 search for a saddle and its ends in our DFT code, with the learned potential PET-MAD choosing the steps, 3 runs (133 atoms): 1,785 to 3,838 s each on 16 vCPUs (AMD EPYC).", "rev-vdW-DF2 relaxation of a slab in our DFT code (112 atoms): 58 s on 16 vCPUs (AMD EPYC).", "rev-vdW-DF2 single point on a slab in our DFT code, with a search for lower electronic states, 3 runs (112 to 133 atoms): 32 to 2,583 s each on 16 vCPUs (AMD EPYC, Intel Xeon).", "r²SCAN+rVV10 single point on a slab in our DFT code, with a search for lower electronic states, 2 runs (112 to 133 atoms): 96 to 249 s each on 16 vCPUs (AMD EPYC, Intel Xeon).", "optB88-vdW single point on a slab in our DFT code, with a search for lower electronic states, 2 runs (112 to 133 atoms): 53 to 58 s each on 16 vCPUs (AMD EPYC).", "RPBE single point on a slab in our DFT code, with a search for lower electronic states, 2 runs (112 to 133 atoms): 35 to 73 s each on 16 vCPUs (AMD EPYC, Intel Xeon).", "searches for saddles and their ends with a learned potential, and not DFT (133 atoms): 32 s on one shared H100.", "rev-vdW-DF2 force constants of an adsorbate by finite differences in our DFT code, 4 runs (133 atoms): 886 to 2,841 s each on 16 vCPUs (AMD EPYC, Intel Xeon)."]}